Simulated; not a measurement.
{"formula": "Sc4Zn3Al", "space_group": "R-3m", "property": "orbital make-up of the electronic states", "method": {"name": "r²SCAN, with Löwdin's projections of the states", "program": "our DFT code", "known_error": "In our tests on 61 crystals, our DFT code and VASP agreed within 0.05 eV on a centre and 1 point on a share nine times in ten, but another choice of orbitals often changes a share by 10 to 60% of itself, and typically moves a centre by 0.1 eV, or by 0.3 for an early metal's d and 0.7 for a metal's p."}, "notes": ["Our DFT code projects the states on free atoms' orbitals, made orthogonal by Löwdin's method, and our own script averages over energy, so counts and shares are approximate.", "A shell's centre is the mean energy of the middle 80% of its filled states, over all its element's atoms, and its marks are the means around their 10% and 90% points. Its count includes its share of the bonds, so a formally empty shell has one too.", "In our tests against measurement (in arXiv:1505.05245 and arXiv:2007.11150), r²SCAN put the d states of Zn and Cd 1.6 to 3.2 eV too high.", "Energies are from the Fermi level, and states are counted down to −17 eV. A shell may have gaps between its marks, so its centre is a mean and needn't be a level. Weight in a distant band can pull a mark far out, and the centre too.", "Densities of states are of both spins, and are converged to about 5%, except beside narrow peaks and in dips. Those at the Fermi level are averaged over about 0.1 eV, so beside a steep edge they take in its tail.", "The rest of the states lies in shells that aren't named, such as most elements' outer s, or in no orbital, as between the atoms. Most metals' empty p shells aren't projected on, so their neighbours' counts and shares take in part of that weight.", "The d shell of Sc is wide enough to take in part of the neighbours' states, so its weight in the filled states and at the Fermi level can be too high."], "structure": {"cell": {"a": 4.729, "c": 23.178}, "sites": [["Sc", "6c", 0, 0, 0.1227], ["Sc", "6c", 0, 0, 0.3728], ["Zn", "3a", 0, 0, 0], ["Zn", "6c", 0, 0, 0.2478], ["Al", "3b", 0, 0, 0.5]], "relaxed_in": "r²SCAN", "starting_structure": "a calculated one from the Alexandria database"}, "values": {"filled_shells": {"Sc 3d": {"electrons_per_atom": 2.1, "centre_eV": -1.61, "lower_mark_eV": -4.6, "upper_mark_eV": -0.2}, "Zn 3d": {"electrons_per_atom": 9.9, "centre_eV": -7.27, "lower_mark_eV": -7.4, "upper_mark_eV": -7.1}, "Al 3p": {"electrons_per_atom": 3.0, "centre_eV": -2.25, "lower_mark_eV": -5.2, "upper_mark_eV": -0.7}}, "states_at_the_fermi_level_per_eV_per_atom": 0.7, "mean_states_per_eV_per_atom_in_ranges_from_the_fermi_level": {"−1.5 to 0 eV": 0.61, "−0.3 to 0 eV": 0.63, "0 to 0.3 eV": 0.72, "0 to 1.5 eV": 0.82}, "shares_at_the_fermi_level_percent": {"Sc 3d": 81, "Al 3p": 3, "Zn 3d": 1, "the rest": 14}, "states_at_the_fermi_level_per_eV_per_atom_of_its_element": {"Sc 3d": 1.14, "Zn 3d": 0.022, "Al 3p": 0.2}}, "ground_state": {"method": "r²SCAN", "program": "our DFT code", "energy_above_hull_meV_per_atom": 0, "magnetic_order": "none"}, "notes_on_the_results": {"notes": ["Within 1.5 eV of the Fermi level the density of states, per eV and atom and averaged over about 0.1 eV, is highest (1.34) at +1.25 eV. Within 1.5 eV of the Fermi level it is lowest (0.36) at +0.70 eV."]}, "run_times": {"this_property": ["Our DFT code, r²SCAN single point with density of states (8 atoms, 9×9×9 k-mesh, 16×16×16 k-mesh for the density of states): 21 s on 16 vCPUs (AMD EPYC)."]}}